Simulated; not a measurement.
{"formula": "Zr2SeS2", "space_group": "C2/c", "property": "orbital make-up of the electronic states", "method": {"name": "r²SCAN, with Löwdin's projections of the states", "program": "our DFT code", "known_error": "In our tests on 61 crystals, our DFT code and VASP agreed within 0.05 eV on a centre and 1 point on a share nine times in ten, but another choice of orbitals often changes a share by 10 to 60% of itself, and typically moves a centre by 0.1 eV, or by 0.3 for an early metal's d and 0.7 for a metal's p."}, "notes": ["Our DFT code projects the states on free atoms' orbitals, made orthogonal by Löwdin's method, and our own script averages over energy, so counts and shares are approximate.", "A shell's centre is the mean energy of the middle 80% of its filled states, over all its element's atoms, and its marks are the means around their 10% and 90% points. Its count includes its share of the bonds, so a formally empty shell has one too.", "Energies are from the Fermi level, and states are counted down to −17 eV. A shell may have gaps between its marks, so its centre is a mean and needn't be a level. Weight in a distant band can pull a mark far out, and the centre too.", "Densities of states are of both spins, and are converged to about 5%, except beside narrow peaks and in dips. Those at the Fermi level are averaged over about 0.1 eV, so beside a steep edge they take in its tail.", "The rest of the states lies in shells that aren't named, such as most elements' outer s, or in no orbital, as between the atoms. Most metals' empty p shells aren't projected on, so their neighbours' counts and shares take in part of that weight.", "These states are calculated without spin–orbit coupling, which would split Se 4p."], "structure": {"cell": {"a": 6.419, "b": 11.035, "c": 6.402, "beta": 110.39}, "sites": [["Zr", "8f", 0.2378, 0.0876, 0.0029], ["Se", "4e", 0, 0.4055, 0.25], ["S", "4e", 0, 0.0866, 0.25], ["S", "4e", 0, 0.7482, 0.25]], "relaxed_in": "r²SCAN", "starting_structure": "a calculated one from the Alexandria database"}, "values": {"filled_shells": {"Zr 4d": {"electrons_per_atom": 2.9, "centre_eV": null, "lower_mark_eV": null, "upper_mark_eV": -0.4}, "Se 4p": {"electrons_per_atom": 4.5, "centre_eV": -3.98, "lower_mark_eV": -5.8, "upper_mark_eV": -2.5}, "S 3p": {"electrons_per_atom": 4.6, "centre_eV": -4.67, "lower_mark_eV": -6.1, "upper_mark_eV": -2.8}}, "states_at_the_fermi_level_per_eV_per_atom": 0.48, "mean_states_per_eV_per_atom_in_ranges_from_the_fermi_level": {"−1.5 to 0 eV": 0.26, "−0.3 to 0 eV": 0.42, "0 to 0.3 eV": 0.46, "0 to 1.5 eV": 0.6}, "shares_at_the_fermi_level_percent": {"Zr 4d": 80, "S 3p": 9, "Se 4p": 6, "the rest": 5}, "states_at_the_fermi_level_per_eV_per_atom_of_its_element": {"Zr 4d": 0.95, "Se 4p": 0.14, "S 3p": 0.11}}, "ground_state": {"method": "r²SCAN", "program": "our DFT code", "energy_above_hull_meV_per_atom": 38, "magnetic_order": "none"}, "notes_on_the_results": {"notes": ["Part of Zr 4d lies far down, among the s bands, which pull its lower mark down to −10.0 eV, and can pull its centre too, which comes out at −3.83 eV, so neither is given as a value.", "Within 1.5 eV of the Fermi level the density of states, per eV and atom and averaged over about 0.1 eV, is highest (0.94) at the upper end of that range. Within 1.5 eV of the Fermi level it is lowest (0.053) at the lower end of that range."]}, "run_times": {"this_property": ["Our DFT code, r²SCAN single point with density of states (10 atoms, 294 k-points, 1,859-point k-mesh for the density of states): 78 s on 16 vCPUs (Intel Xeon)."]}}